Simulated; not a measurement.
{"material": "amorphous SiO₂/largely crystalline HfO₂ with an oxide layer of 50% Cs and 50% Te", "family": "dipole layers between amorphous silica and largely crystalline hafnia", "design": {"dopant": "Te", "codopant": "Cs", "share": 50}, "added_cations_1e14_per_cm2": {"Cs": 3.63, "Te": 3.63}, "method": "Learned potentials made this structure. NEP89 quenched the two films, and PET-MAD relaxed them, and then, with every mass set to 25 u, melted the middle of the stack at 5000 K, held it at 3200 K for 4.5 ps, cooled it to 1400 K in 9 ps and then to 100 K, and relaxed it. r²SCAN at 500 eV (PAW, Γ point, dipole correction) then relaxed it for up to 12 steps, towards 0.12 eV/Å. Atoms tagged 0 stayed where the potentials put them, and those tagged 2 moved as one body. The undoped stacks' and crystalline oxides' values were calculated beforehand in the DFT code, with the same PAW files. A threshold shift is the vacuum step of a blank, which is the same stack with a layer of HfO₂, less this stack's.", "check_against_measurements": "This method missed its check: for six elements, differences between mean shifts were 0.32 V off, where 0.25 was allowed and predicting no change gives 0.44. That supports a large change's direction, and not its size. The other quantities are unchecked. No measured shift was compared for Cs. No measured shift was compared for Te.", "limits": "There is no silicon channel, gate metal or fixed charge, and the layer was put at the interface by hand. The potentials have no explicit long-range electrostatics. PET-MAD's energies favour large dipoles more than r²SCAN's do, so it probably exaggerates differences between layers. The slab's free faces can set its gap. The melt's height is fixed by an assumed volume for each oxide, which the added thickness mostly repeats.", "note": "This is one small glass. Its step scatters from glass to glass by 0.6 to 1.2 V, depending on the layer, so only the mean of many is a prediction. A state's shares are as the DFT code divides it among the atoms, and another division would give other shares.", "zero_of_the_shifts": "The blank only adds HfO₂ to HfO₂, which should shift nothing, yet its vacuum step lies 0.26 ± 0.05 V from that of the stack with no layer, for an unknown cause. So the zero of these shifts is unsure by about that much, and those from the blank were mostly more negative than the measured ones.", "threshold_shift_of_all_cells_V": {"mean": -1.445, "standard_error": 0.093, "cells": 127, "mean_from_the_stack_with_no_layer": -1.183}, "r2SCAN": {"vacuum_step_hafnia_less_silica_eV": -1.44, "slab_gap_eV": 3.25, "highest_filled_state_shares": {"O": 0.92, "Si": 0.06, "Hf": 0.0, "Cs": 0.02, "Te": 0.0}, "lowest_empty_state_shares": {"O": 0.4, "Si": 0.0, "Hf": 0.55, "Cs": 0.0, "Te": 0.05}, "threshold_shift_V": -0.2, "largest_force_left_eV_per_angstrom": 0.112, "dopants": {"Cs": {"effective_coordination_number": 5.82, "oxygen_bond_angstrom": 3.09, "share_of_its_oxygens_on_Si": 0.3, "share_of_its_oxygens_on_Hf": 0.55}, "Te": {"effective_coordination_number": 3.06, "oxygen_bond_angstrom": 1.888, "share_of_its_oxygens_on_Si": 0.08, "share_of_its_oxygens_on_Hf": 0.62}}, "Si_O_Si_bridges": 47, "oxygens_on_one_Si": 2, "O_O_bonds": 0}, "HSE06_on_that_structure": {"vacuum_step_hafnia_less_silica_eV": -1.537, "slab_gap_eV": 4.325}, "structure_from_the_learned_potentials": {"cell_angstrom": [10.5, 10.5, 30.0], "elements": "O O Si O Si O Si O O O O Si O Si O O Si O O O O O O Si O O O O Si O O O Si Si Si O O Si O O Si O Si O O Si Si O O Si O Si Si O Si Si O O O O O O O O O O O Si O O Si Si O O Hf Hf O O O Hf Hf O O O O Hf Hf O Hf O Hf Hf O O O O O O O Hf Hf O O O O O O O O O Hf Hf O O O Hf Hf O O Hf O Hf O O O O Hf O Hf Hf O Hf Hf O O O O O Hf O Hf O O O Cs O O O Te Cs O O Cs O Cs O O Te Te O Te O", "tags": "000011001110110101010000001100001000010110110011101011110100011001001010111221221112122122212111212211112111122112121222212221112221122212121221111111111111111111", "positions_angstrom": [[2.664, 7.051, 7.357], [5.564, 3.476, 7.829], [6.219, 0.589, 6.859], [2.446, 10.055, 8.769], [4.185, 4.162, 11.693], [8.247, 9.935, 10.03], [6.163, 3.412, 6.328], [1.375, 8.033, 5.324], [5.907, 0.378, 10.134], [6.627, 6.63, 9.963], [9.897, 8.368, 11.598], [8.824, 4.387, 7.146], [4.796, 5.737, 11.756], [6.103, 2.038, 13.274], [7.292, 1.156, 7.971], [0.5, 5.675, 11.278], [5.41, 6.345, 5.835], [4.05, 7.141, 9.692], [6.736, 7.254, 5.525], [0.291, 10.22, 9.993], [0.376, 8.959, 7.576], [8.032, 5.595, 7.826], [9.531, 3.603, 8.386], [0.558, 3.048, 8.408], [3.46, 4.846, 8.407], [6.916, 9.828, 6.124], [5.048, 3.258, 12.783], [3.584, 10.343, 11.446], [0.179, 8.973, 5.978], [4.008, 6.889, 5.141], [3.392, 2.081, 8.429], [5.607, 4.732, 5.511], [0.952, 4.077, 11.301], [7.649, 8.38, 6.316], [3.836, 6.4, 8.284], [9.908, 4.815, 6.006], [5.872, 1.86, 5.862], [9.564, 9.871, 10.972], [5.21, 6.528, 7.433], [1.173, 7.794, 9.79], [8.895, 2.112, 11.845], [7.77, 8.082, 7.927], [5.265, 7.044, 10.777], [9.216, 6.749, 9.729], [9.162, 8.438, 5.679], [3.307, 0.58, 7.806], [7.845, 6.786, 8.892], [9.472, 0.569, 12.1], [10.164, 3.203, 11.965], [0.934, 4.253, 5.9], [2.513, 4.102, 11.934], [4.21, 3.451, 8.692], [7.377, 0.767, 9.59], [5.846, 0.551, 12.682], [1.105, 9.232, 8.993], [5.119, 10.177, 11.422], [0.987, 2.714, 5.279], [4.565, 3.506, 10.273], [1.383, 4.032, 7.43], [1.86, 5.415, 5.267], [4.829, 0.07, 7.555], [1.14, 3.282, 9.891], [8.146, 2.003, 10.382], [2.594, 0.757, 6.351], [7.766, 3.491, 6.347], [7.686, 2.484, 12.908], [0.278, 0.039, 5.471], [2.464, 6.873, 5.737], [5.509, 8.482, 11.511], [0.528, 1.597, 7.66], [10.472, 7.104, 10.648], [1.073, 1.298, 6.13], [1.872, 2.122, 19.937], [4.921, 0.015, 21.206], [8.646, 5.319, 20.715], [2.452, 8.749, 24.439], [0.982, 8.752, 23.045], [2.727, 7.975, 18.758], [8.952, 8.76, 22.838], [2.454, 1.747, 24.438], [8.807, 8.736, 20.664], [7.636, 10.453, 20.884], [7.469, 3.644, 21.011], [1.306, 0.0, 24.859], [2.4, 10.285, 20.603], [2.453, 5.245, 24.436], [10.37, 3.498, 23.323], [7.573, 7.059, 20.87], [7.707, 5.251, 24.423], [3.751, 6.998, 24.808], [5.116, 7.0, 23.333], [3.632, 1.543, 20.68], [3.75, 10.498, 24.814], [4.574, 3.437, 21.008], [5.75, 3.246, 17.366], [7.092, 1.88, 19.359], [8.953, 1.75, 22.841], [0.797, 6.762, 17.377], [0.985, 5.248, 23.04], [5.114, 10.499, 23.335], [3.54, 5.411, 20.763], [8.995, 6.035, 15.704], [0.895, 3.179, 17.313], [5.029, 8.83, 19.349], [3.699, 8.753, 22.853], [6.024, 2.037, 14.905], [10.436, 8.811, 19.336], [4.903, 6.999, 21.162], [7.532, 8.744, 18.985], [6.228, 8.751, 23.039], [5.117, 3.499, 23.332], [0.563, 3.538, 19.308], [10.064, 3.513, 21.162], [6.23, 1.748, 23.046], [1.196, 0.305, 17.583], [10.372, 7.0, 23.321], [3.583, 8.668, 20.702], [9.003, 7.003, 24.791], [6.56, 10.498, 24.857], [7.705, 8.751, 24.424], [8.956, 5.252, 22.838], [6.151, 7.058, 19.308], [1.306, 3.5, 24.859], [9.002, 0.002, 24.801], [3.702, 1.746, 22.852], [1.983, 4.96, 19.604], [0.74, 0.231, 19.55], [9.969, 5.276, 19.173], [7.708, 1.748, 24.428], [10.368, 0.002, 23.326], [3.75, 3.495, 24.808], [6.286, 10.439, 19.347], [8.561, 1.833, 20.779], [6.23, 5.251, 23.038], [6.561, 3.503, 24.854], [1.309, 6.997, 24.854], [2.308, 7.079, 20.98], [9.001, 3.501, 24.794], [0.886, 6.881, 19.396], [3.702, 5.246, 22.852], [6.079, 3.682, 19.394], [0.984, 1.751, 23.044], [6.562, 7.002, 24.852], [10.087, 0.079, 21.225], [8.534, 3.075, 16.349], [3.8, 9.626, 16.497], [0.651, 7.679, 14.746], [9.848, 1.767, 19.194], [3.567, 7.873, 16.981], [6.198, 5.651, 14.874], [10.098, 6.967, 21.138], [5.368, 7.261, 17.334], [8.908, 9.18, 16.219], [0.088, 1.329, 15.219], [1.779, 9.847, 13.373], [4.585, 1.358, 18.933], [7.288, 5.266, 19.036], [1.506, 1.663, 16.313], [0.35, 6.096, 15.618], [4.792, 5.363, 19.244], [5.113, 1.56, 16.721], [6.476, 0.393, 17.245]]}, "structure_after_r2SCAN": {"cell_angstrom": [10.5, 10.5, 30.0], "elements": "O O Si O Si O Si O O O O Si O Si O O Si O O O O O O Si O O O O Si O O O Si Si Si O O Si O O Si O Si O O Si Si O O Si O Si Si O Si Si O O O O O O O O O O O Si O O Si Si O O Hf Hf O O O Hf Hf O O O O Hf Hf O Hf O Hf Hf O O O O O O O Hf Hf O O O O O O O O O Hf Hf O O O Hf Hf O O Hf O Hf O O O O Hf O Hf Hf O Hf Hf O O O O O Hf O Hf O O O Cs O O O Te Cs O O Cs O Cs O O Te Te O Te O", "tags": "000011001110110101010000001100001000010110110011101011110100011001001010111221221112122122212111212211112111122112121222212221112221122212121221111111111111111111", "positions_angstrom": [[2.664, 7.051, 7.357], [5.564, 3.476, 7.829], [6.219, 0.589, 6.859], [2.446, 10.055, 8.769], [4.191, 4.194, 11.668], [8.259, 9.918, 10.012], [6.163, 3.412, 6.328], [1.375, 8.033, 5.324], [5.948, 0.412, 10.118], [6.633, 6.646, 9.959], [9.883, 8.364, 11.588], [8.824, 4.387, 7.146], [4.791, 5.767, 11.726], [6.136, 2.091, 13.184], [7.292, 1.156, 7.971], [0.507, 5.676, 11.267], [5.41, 6.345, 5.835], [4.053, 7.167, 9.676], [6.736, 7.254, 5.525], [0.297, 10.222, 9.997], [0.376, 8.959, 7.576], [8.032, 5.595, 7.826], [9.531, 3.603, 8.386], [0.558, 3.048, 8.408], [3.46, 4.846, 8.407], [6.916, 9.828, 6.124], [5.051, 3.292, 12.749], [3.614, 10.396, 11.343], [0.179, 8.973, 5.978], [4.008, 6.889, 5.141], [3.392, 2.081, 8.429], [5.607, 4.732, 5.511], [0.967, 4.086, 11.284], [7.649, 8.38, 6.316], [3.836, 6.4, 8.284], [9.908, 4.815, 6.006], [5.872, 1.86, 5.862], [9.564, 9.864, 10.965], [5.21, 6.528, 7.433], [1.173, 7.796, 9.783], [8.933, 2.118, 11.795], [7.77, 8.082, 7.927], [5.266, 7.077, 10.757], [9.222, 6.742, 9.727], [9.162, 8.438, 5.679], [3.307, 0.58, 7.806], [7.853, 6.788, 8.89], [9.462, 0.567, 12.088], [10.193, 3.204, 11.939], [0.934, 4.253, 5.9], [2.526, 4.118, 11.921], [4.21, 3.451, 8.692], [7.418, 0.764, 9.57], [5.854, 0.587, 12.65], [1.106, 9.235, 8.992], [5.141, 10.212, 11.382], [0.987, 2.714, 5.279], [4.576, 3.52, 10.264], [1.383, 4.032, 7.43], [1.86, 5.415, 5.267], [4.829, 0.07, 7.555], [1.16, 3.286, 9.881], [8.224, 1.995, 10.319], [2.594, 0.757, 6.351], [7.766, 3.491, 6.347], [7.7, 2.537, 12.796], [0.278, 0.039, 5.471], [2.464, 6.873, 5.737], [5.52, 8.516, 11.49], [0.528, 1.597, 7.66], [10.476, 7.109, 10.647], [1.073, 1.298, 6.13], [1.944, 2.388, 19.667], [4.996, 0.281, 20.944], [8.733, 5.587, 20.435], [2.526, 9.021, 24.164], [1.056, 9.024, 22.77], [2.834, 8.212, 18.466], [9.027, 9.032, 22.563], [2.528, 2.019, 24.163], [8.906, 9.004, 20.387], [7.732, 10.718, 20.635], [7.551, 3.92, 20.75], [1.381, 0.272, 24.584], [2.486, 10.546, 20.297], [2.527, 5.517, 24.161], [10.444, 3.77, 23.048], [7.66, 7.327, 20.603], [7.781, 5.522, 24.148], [3.825, 7.27, 24.534], [5.19, 7.271, 23.058], [3.694, 1.808, 20.422], [3.824, 10.77, 24.539], [4.653, 3.711, 20.742], [5.802, 3.482, 17.137], [7.169, 2.145, 19.119], [9.027, 2.021, 22.566], [0.882, 7.031, 17.087], [1.059, 5.52, 22.765], [5.188, 10.771, 23.061], [3.622, 5.68, 20.487], [9.117, 6.236, 15.441], [0.991, 3.456, 17.042], [5.118, 9.089, 19.087], [3.773, 9.025, 22.578], [6.135, 2.134, 14.802], [10.532, 9.079, 19.056], [4.985, 7.268, 20.893], [7.628, 9.013, 18.731], [6.303, 9.022, 22.765], [5.191, 3.77, 23.058], [0.65, 3.808, 19.031], [10.148, 3.786, 20.885], [6.305, 2.019, 22.771], [1.266, 0.595, 17.284], [10.446, 7.271, 23.047], [3.663, 8.932, 20.428], [9.078, 7.274, 24.516], [6.634, 10.769, 24.583], [7.78, 9.022, 24.15], [9.031, 5.523, 22.563], [6.242, 7.326, 19.047], [1.38, 3.771, 24.585], [9.076, 0.274, 24.526], [3.777, 2.018, 22.577], [2.064, 5.223, 19.343], [0.824, 0.508, 19.263], [10.054, 5.544, 18.889], [7.782, 2.02, 24.154], [10.442, 0.274, 23.051], [3.825, 3.767, 24.534], [6.369, 10.697, 19.12], [8.649, 2.104, 20.507], [6.305, 5.522, 22.764], [6.636, 3.775, 24.579], [1.383, 7.268, 24.579], [2.39, 7.35, 20.703], [9.075, 3.773, 24.519], [0.974, 7.143, 19.113], [3.777, 5.517, 22.578], [6.156, 3.951, 19.144], [1.059, 2.022, 22.769], [6.636, 7.273, 24.578], [10.184, 0.354, 20.943], [8.589, 3.306, 16.129], [3.891, 9.887, 16.258], [0.772, 7.82, 14.444], [9.924, 2.039, 18.915], [3.676, 8.133, 16.701], [6.378, 5.957, 14.641], [10.184, 7.234, 20.861], [5.463, 7.529, 17.059], [9.048, 9.44, 15.964], [0.142, 1.649, 14.953], [1.82, 10.089, 13.252], [4.663, 1.625, 18.704], [7.373, 5.531, 18.768], [1.572, 1.957, 16.025], [0.463, 6.282, 15.368], [4.876, 5.639, 18.974], [5.159, 1.786, 16.539], [6.519, 0.616, 17.046]]}, "run_times": ["melt and quench of 2 cells with the learned potential PET-MAD, 64 runs (162 atoms): 2,031 to 5,428 s each on 4 vCPUs (AMD EPYC, Intel Xeon).", "r²SCAN relaxation, 127 runs (162 atoms): 138 to 1,164 s each on 16 vCPUs (AMD EPYC, Intel Xeon).", "HSE06 single point, 4 runs (162 atoms): 661 to 1,314 s each on 16 vCPUs (AMD EPYC, Intel Xeon)."]}